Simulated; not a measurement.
{"property": "how strain changes a hop's barrier", "host": "zinc-blende GaSb", "formula": "GaSb", "defect": "an interstitial Hf", "symbol": "Hf_i", "method": "Plane-wave PAW DFT in our DFT code, in a supercell of 256 sites with one k-point away from Γ, Gaussian smearing of 0.01 eV and no symmetry, at 0 K and without vibrations, dispersion or spin–orbit coupling. The starts are the lowest form and the highest saddle of the lowest path for long-range travel that a search with elastic bands had found in r²SCAN, without strain and with an older build. r²SCAN relaxed the atoms to 0.005 eV/Å without strain, and to 0.01 at each strain of the series. The saddle, to twice those forces, came from a minimum-mode search that tested its curvature and order once but not its ends, and was mostly followed by relaxations across that mode and our own Newton steps along it. HSE06 and PBEsol each moved the atoms again, without strain. Each method has its own lattice and elastic constants, and its cutoff's middle is 450 eV in r²SCAN, 390 eV in HSE06 and 390 eV in PBEsol. Each relaxed cell was searched for lower electronic states, with an open shell's net spin held. A strained one starts from the unstrained structure and magnetic order, so another form may come lower under strain. Dipoles come from the stress less the perfect supercell's, averaged over the defect's own symmetry. Charged formation energies have Kumagai and Oba's correction, with r²SCAN's static permittivity and its slope in the strain. Their dipoles take the band edge's own slope, in place of the program's estimated offset. A barrier is a plain difference of energies.", "known_error": "This kind missed its check against measurements. The main methods missed five measured migration volumes, all small, by 93% of their mean size on average. Only one was in a host with a gap, germanium, where r²SCAN has the right sign but over twice the size. No saddle's anisotropy was checked. A migration volume can depend on the supercell's size, mostly in oxides and Ge. In r²SCAN a larger supercell changed 13 of 77 migration volumes by over 10% and 0.5 Å³, with a median of 19% among those. Ten of them were among the 32 in oxides, and two among the five in Ge.", "definitions": "Strain and stress are positive in tension. The conventional cell's a lies along x and its b in the plane of x and y, and tensors are listed as xx, yy, zz, yz, xz and xy. The elastic dipole is minus the formation energy's slope in the strain, with the atoms' chemical potentials fixed. The relaxation volume is that energy's slope in the pressure, where 1 Å³ is 6.24 meV/GPa. It's the crystal's change of volume at a fixed number of sites. An atom's listed neighbours are only its nearest, and may leave out bonds that are over about a tenth longer. A charged defect's values depend on where its electrons go, and have the Fermi level tied to the valence band's top unless they name the conduction band. Where a strain splits either edge, dipoles and slopes take its mean. The barrier is the saddle's energy over the lowest form's, which needn't lie beside it, and leaves out the defect's formation. The migration dipole is the saddle's less the mean over the lowest form's orientations, and a positive migration volume means that pressure raises the barrier. Under biaxial strain the crystal is a film on the named plane with a free face, and under uniaxial stress a bar along the named direction with free sides, both by linear elasticity. Slopes are for the printed orientation under each equivalent plane or direction. The series takes at each sign the one that lowers the energy most, as if the defect could turn, and does so for the form and the saddle separately, so it gives the easiest copy of this hop, which needn't be enough for long-range travel. The barrier's slopes hold only while a strain splits the lowest form's orientations by less than kT.", "notes": ["By the search, a change of spin on the way could lower the barrier.", "This charge needn't be the stable one at a given Fermi level.", "At some strains the program doubted the state or energy of the saddle (changed_orbitals)."], "host_crystal": {"space_group": "F-43m", "a_b_c_Å": {"r²SCAN": [6.132, 6.132, 6.132], "HSE06": [6.141, 6.141, 6.141], "PBEsol": [6.111, 6.111, 6.111]}, "volume_per_atom_Å3": {"r²SCAN": 28.82, "HSE06": 28.94, "PBEsol": 28.53}, "bulk_modulus_GPa": {"r²SCAN": 54, "HSE06": 54, "PBEsol": 48}, "elastic_constants_in_r²SCAN_GPa": {"C11": 87, "C12": 37, "C44": 44}, "band_gap_eV": {"r²SCAN": 0.42, "HSE06": 0.73}, "gap_under_pressure_meV_per_GPa": {"r²SCAN": 141.1, "HSE06": 153.1}}, "lowest_form": {"charge": 2, "net_spin_μB": 2, "structure_in_r²SCAN": {"point_group_within_0.04_Å": "3m", "in_words": "One Hf lies between the sites, with 4 Ga at 2.77 to 2.87 Å and 6 Sb at 3.06 to 3.18 Å. The largest moments, in μB, are 0.85 on Hf, 0.14 on Sb, 0.14 on Sb and 0.14 on Sb.", "nearest_atoms_Å": ["Hf 0.00 0.00 0.00", "Ga 1.63 1.53 -1.63", "Ga -1.53 -1.63 -1.63", "Ga 1.63 -1.63 1.53", "Ga -1.66 1.66 1.66", "Sb -0.02 0.02 3.06", "Sb -3.06 0.02 0.02", "Sb -0.02 3.06 0.02", "Sb 0.00 0.00 -3.18", "Sb 0.00 -3.18 0.00", "Sb 3.18 0.00 0.00"]}, "Bader_charges_and_volumes_in_r²SCAN": "Hf +1.33 e and 17.7 Å³; the perfect host's Ga +0.38 e and 20.9 Å³; the perfect host's Sb -0.38 e and 36.8 Å³", "elastic_dipole_eV": {"r²SCAN": [7.0, 7.0, 7.0, 0.5, -0.5, -0.5], "HSE06": [6.6, 6.6, 6.6, 0.5, -0.5, -0.5]}, "relaxation_volume_Å3": {"r²SCAN": 20.9, "HSE06": 19.8}, "relaxation_volume_with_the_Fermi_level_at_the_conduction_band_Å3": {"r²SCAN": 66.1, "HSE06": 68.8}}, "saddle": {"charge": 2, "net_spin_μB": 2, "structure_in_r²SCAN": {"point_group_within_0.04_Å": "m", "in_words": "One Hf lies between the sites, with 3 Ga at 2.72 to 2.77 Å and 3 Sb at 2.78 to 2.79 Å. The largest moments, in μB, are 0.73 on Hf and 0.15 on Sb.", "nearest_atoms_Å": ["Hf 0.00 0.00 0.00", "Ga 0.85 0.83 -2.45", "Ga 0.85 -2.45 0.83", "Ga -2.50 0.84 0.84", "Sb -0.80 -0.71 2.57", "Sb -0.80 2.57 -0.71", "Sb 2.60 -0.72 -0.72"]}, "Bader_charges_and_volumes_in_r²SCAN": "Hf +1.30 e and 18.9 Å³", "elastic_dipole_eV": {"r²SCAN": [13.8, 12.5, 12.5, 0.6, 0.2, 0.2], "HSE06": [13.7, 12.1, 12.1, 0.5, -0.2, -0.2]}, "relaxation_volume_Å3": {"r²SCAN": 38.6, "HSE06": 37.7}, "relaxation_volume_with_the_Fermi_level_at_the_conduction_band_Å3": {"r²SCAN": 83.8, "HSE06": 86.7}}, "hop": {"largest_moves_between_its_ends": "Hf by (1.5, 1.3, 1.5) Å", "barrier_eV": {"r²SCAN": 1.56, "HSE06": 1.64, "PBEsol": 1.56}, "migration_dipole_eV": {"r²SCAN": [6.8, 5.5, 5.5, 0.6, 0.2, 0.2], "HSE06": [7.1, 5.4, 5.4, 0.5, -0.2, -0.2], "PBEsol": [6.1, 6.1, 6.1, 0.6, 0.6, 0.6]}, "migration_volume_Å3": {"r²SCAN": 17.7, "HSE06": 17.9, "PBEsol": 20.5}, "slopes_of_the_barrier": {"meV_per_%_of_biaxial_strain": {"(0 0 1), (0 1 0)": {"r²SCAN": -76, "HSE06": -80, "PBEsol": -65}, "(1 0 0)": {"r²SCAN": -52, "HSE06": -49, "PBEsol": -65}}, "meV_per_%_of_strain_under_uniaxial_stress": {"[1 1 0], [1 0 1]": {"r²SCAN": -39, "HSE06": -37, "PBEsol": -38}, "[1 -1 0], [1 0 -1]": {"r²SCAN": -34, "HSE06": -40, "PBEsol": -25}, "[0 1 1]": {"r²SCAN": -31, "HSE06": -29, "PBEsol": -38}, "[0 1 -1]": {"r²SCAN": -19, "HSE06": -19, "PBEsol": -25}}}, "classical_rates_with_an_assumed_prefactor_of_1e13_per_s": {"at_400_°C": {"log10_of_hops_per_s": {"r²SCAN": 1.3, "HSE06": 0.7, "PBEsol": 1.3}, "factor_at_1_GPa_of_pressure": {"r²SCAN": 0.15, "HSE06": 0.15, "PBEsol": 0.11}, "range_of_the_methods_in_decades": 0.6}}}, "agreement_of_the_methods": "Each of the defect's volumes and slopes has 2 to 3 methods. Of the 11 that aren't close to zero, they agree on every sign, and their range is a median 14% of the largest size. A repeat with r²SCAN in VASP gave no value of the migration volume. Its run didn't finish.", "series_in_r²SCAN": {"hydrostatic_pressure": {"volume_change_%": [-1.5, 0.0, 1.5], "pressure_GPa": [0.83, 0.0, -0.77], "lowest_form": {"mean_distance_from_Hf_to_its_4_nearest_Ga_Å": [2.782, 2.792, 2.802]}, "saddle": {"mean_distance_from_Hf_to_its_3_nearest_Ga_Å": [2.728, 2.737, 2.747]}, "barrier_eV": [1.653, 1.564, 1.476]}, "biaxial_strain_on_(0 0 1)_unless_another_is_named": {"strain_%": [-2.0, -1.0, 0.0, 1.0, 2.0], "stress_GPa": [-1.99, -0.96, 0.0, 0.89, 1.71], "volume_change_per_unit_strain": 1.15, "lowest_form": {"mean_distance_from_Hf_to_its_4_nearest_Ga_Å": [2.775, 2.784, 2.792, 2.799, 2.806]}, "saddle": {"plane": ["(1 0 0)", "(1 0 0)", null, "(0 0 1)", "(0 0 1)"], "mean_distance_from_Hf_to_its_3_nearest_Ga_Å": [2.732, 2.735, 2.737, 2.746, 2.759]}, "barrier_eV": [1.649, 1.61, 1.564, 1.48, 1.39]}, "uniaxial_stress_along_[1 1 0]_unless_another_is_named": {"strain_%": [-1.0, 0.0, 1.0], "stress_GPa": [-0.92, 0.0, 0.87], "volume_change_per_unit_strain": 0.56, "lowest_form": {"direction": ["[1 1 0]", null, "[1 -1 0]"], "mean_distance_from_Hf_to_its_4_nearest_Ga_Å": [2.789, 2.792, 2.796]}, "saddle": {"direction": ["[0 1 -1]", null, "[1 1 0]"], "mean_distance_from_Hf_to_its_3_nearest_Ga_Å": [2.734, 2.737, 2.737]}, "barrier_eV": [1.588, 1.564, 1.522]}}, "run_times": ["r²SCAN relaxation and search for lower states of the perfect supercell, in our DFT code (256 atoms): 336 s on 32 vCPUs (Intel Xeon).", "r²SCAN relaxation and search for lower states, in our DFT code (257 atoms): 2,100 s on 32 vCPUs (AMD EPYC 9755).", "r²SCAN relaxations and searches for lower states under strain of the perfect supercell, in our DFT code, 6 runs (256 atoms): 1,083 to 2,078 s each on 32 vCPUs (AMD EPYC 9755).", "r²SCAN relaxations and searches for lower states under strain, in our DFT code (257 atoms): 15,381 s on 32 vCPUs (AMD EPYC 9755).", "r²SCAN saddle search and search for lower states, in our DFT code (257 atoms): 13,226 s on 32 vCPUs (Intel Xeon 6975P-C).", "r²SCAN saddle searches and searches for lower states under strain, in our DFT code, in which at least one calculation stopped for want of memory (257 atoms): 13,694 s on 32 vCPUs (AMD EPYC 9755).", "r²SCAN saddle searches and searches for lower states under strain, in our DFT code (257 atoms): 24,041 s on 32 vCPUs (AMD EPYC).", "HSE06 relaxation and search for lower states of the perfect supercell, in our DFT code (256 atoms): 101 s on one H100.", "HSE06 relaxation and search for lower states, in our DFT code (257 atoms): 168 s on one H100.", "HSE06 saddle search and search for lower states, in our DFT code (257 atoms): 389 s on one H100.", "PBEsol relaxation and search for lower states of the perfect supercell, in our DFT code (256 atoms): 371 s on 32 vCPUs (AMD EPYC 9755).", "PBEsol relaxation and search for lower states, in our DFT code (257 atoms): 903 s on 32 vCPUs (AMD EPYC 9755).", "PBEsol saddle search and search for lower states, in our DFT code (257 atoms): 6,211 s on 32 vCPUs (Intel Xeon 6975P-C)."]}